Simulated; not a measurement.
{"formula": "Ba4RhO6", "space_group": "I4/mmm", "property": "orbital make-up of the electronic states", "method": {"name": "r²SCAN, with Löwdin's projections of the states", "program": "our DFT code", "known_error": "In our tests on 61 crystals, our DFT code and VASP agreed within 0.05 eV on a centre and 1 point on a share nine times in ten, but another choice of orbitals often changes a share by 10 to 60% of itself, and typically moves a centre by 0.1 eV, or by 0.3 for an early metal's d and 0.7 for a metal's p."}, "notes": ["Our DFT code projects the states on free atoms' orbitals, made orthogonal by Löwdin's method, and our own script averages over energy, so counts and shares are approximate.", "A shell's centre is the mean energy of the middle 80% of its filled states, over all its element's atoms, and its marks are the means around their 10% and 90% points. Its count includes its share of the bonds, so a formally empty shell has one too.", "What a shell has below the lowest energy that is counted, as in the 2s bands of N, O and F, is left out, so its count can be short.", "Energies are from the Fermi level, and states are counted down to −12 eV, or −17 for Ba 5p. A shell may have gaps between its marks, so its centre is a mean and needn't be a level. Weight in a distant band can pull a mark far out, and the centre too.", "Densities of states are of both spins, and are converged to about 5%, except beside narrow peaks and in dips. Those at the Fermi level are averaged over about 0.1 eV, so beside a steep edge they take in its tail.", "The rest of the states lies in shells that aren't named, such as most elements' outer s, or in no orbital, as between the atoms. Most metals' empty p shells aren't projected on, so their neighbours' counts and shares take in part of that weight.", "The empty d shell of Ba is projected on for the shares, and not for the counts.", "The d shell of Ba is wide enough to take in part of the neighbours' states, so its weight at the Fermi level can be too high.", "These states are calculated without spin–orbit coupling, which would split Ba 5p.", "The remaining notes are on the crystal's structure and ground state.", "Without a U, r²SCAN can turn an insulating oxide or halide with moments into a metal.", "r²SCAN can give a metal moments that are too large, or that the real one lacks, and can choose the wrong order."], "caution": "The crystal's structure or ground state is in some doubt; see the notes after the results.", "structure": {"cell": {"a": 3.984, "c": 24.274}, "sites": [["Ba", "4e", 0, 0, 0.1941], ["Ba", "4e", 0, 0, 0.4203], ["Rh", "2a", 0, 0, 0], ["O", "4c", 0, 0.5, 0], ["O", "4e", 0, 0, 0.0847], ["O", "4e", 0, 0, 0.3051]], "relaxed_in": "r²SCAN", "starting_structure": "a calculated one, made by putting other elements into a structure from the Materials Project or the Crystallography Open Database and relaxing it with the learned potential PET-OMat"}, "values": {"filled_shells": {"Ba 5p": {"electrons_per_atom": 5.9, "centre_eV": -11.52, "lower_mark_eV": -12.0, "upper_mark_eV": -10.7}, "Rh 4d": {"electrons_per_atom": 7.0, "centre_eV": -3.59, "lower_mark_eV": -6.4, "upper_mark_eV": -0.4}, "O 2p": {"electrons_per_atom": 5.2, "centre_eV": -2.27, "lower_mark_eV": -5.4, "upper_mark_eV": -0.9}}, "states_at_the_fermi_level_per_eV_per_atom": 0.24, "mean_states_per_eV_per_atom_in_ranges_from_the_fermi_level": {"−1.5 to 0 eV": 0.83, "−0.3 to 0 eV": 0.27, "0 to 0.3 eV": 0.23, "0 to 1.5 eV": 0.12}, "shares_at_the_fermi_level_percent": {"Rh 4d": 53, "O 2p": 40, "Ba 5d": 4, "the rest": 3}, "states_at_the_fermi_level_per_eV_per_atom_of_its_element": {"Ba 5d": 0.026, "Rh 4d": 1.41, "O 2p": 0.18}}, "ground_state": {"method": "r²SCAN", "program": "our DFT code", "energy_above_hull_meV_per_atom": 15, "magnetic_order": "ferromagnetic", "kind_of_order_is_decided_in_this_method": false}, "notes_on_the_results": {"notes": ["Within 1.5 eV of the Fermi level the density of states, per eV and atom and averaged over about 0.1 eV, is highest (1.59) at −1.20 eV. It stays above half of that from −2.08 to −0.78 eV, which reaches beyond those 1.5 eV. Within 1.5 eV of the Fermi level it is lowest (0.053) at +1.35 eV.", "The remaining notes are on the crystal's structure and ground state.", "The crystal lies 15 meV per atom above another structure of this formula, one built by analogy with a form of Sr₄RhO₆, in space group R-3c.", "The magnetic order is undecided, since the lowest states are too close to rank with confidence.", "The ground state leaves out spin–orbit coupling, which is strong on Rh, and can change or remove the moments, and with them the order and any gap."]}, "run_times": {"this_property": ["Our DFT code, r²SCAN single point with density of states, 2 runs (11 atoms, 9×9×9 k-mesh, 17×17×17 k-mesh for the density of states, spin-polarised): 63 to 69 s each on 16 vCPUs (AMD EPYC).", "Of these, the runs added for the analysis of the shells (methods run: r²SCAN) used 17 vCPU-minutes.", "Of these, the runs added for the analysis of the Fermi level (methods run: r²SCAN) used 18 vCPU-minutes.", "A calculation may also rest on runs that weren't added for it."]}}